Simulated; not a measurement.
{"formula": "Ba2PrRuO6", "space_group": "C2/m", "property": "lattice thermal conductivity", "of": {"temperature_K": 600}, "method": {"name": "the phonons' Boltzmann equation with three-phonon, four-phonon and isotope scattering but none by spins, and wave-like tunnelling between branches, on forces from r²SCAN", "program": "Our DFT code, phono3py 4.13 and FourPhonon 1.3, with our own scripts for the force constants", "known_error": "In our tests near 300 K, some in PBEsol, crystals that were too anharmonic for this method or had imaginary modes came out at 0.3 to 4 times the measured value."}, "notes": ["The crystal is taken as perfectly ordered, and any mixing of its elements on one kind of site, as in a solid solution, would usually lower the conductivity, and greatly if their masses differ widely.", "An element's sites are numbered in the order in which the structure lists them.", "Wavevectors q are in the reciprocal axes of the conventional cell.", "Our tests of these vibrations against measurement had no crystal with a partly filled 4f shell in the core.", "The remaining notes are on the crystal's structure and ground state.", "Pr is calculated as trivalent, with its 4f electrons held in the core, so their moment and levels are left out. Its PAW file is pslibrary's, regenerated with an added f projector that was set by agreement with VASP.", "Pr's filled 4f level can really lie above the anions' bands, and narrow the gap greatly.", "r²SCAN can choose the wrong magnetic order, or give one to a crystal that really has none."], "caution": "Some of these results are doubtful; see the notes after them.", "values": {"conductivity_W_per_m_K": null}, "structure": {"cell": {"a": 10.431, "b": 6.018, "c": 6.075, "beta": 125.27}, "sites": [["Ba", "4i", 0.2482, 0, 0.7453], ["Pr", "2a", 0, 0, 0], ["Ru", "2d", 0, 0.5, 0.5], ["O", "4i", 0.2731, 0, 0.2229], ["O", "8j", 0.0266, 0.2706, 0.3007]], "relaxed_in": "r²SCAN", "starting_structure": "a calculated one from the Materials Project"}, "ground_state": {"method": "r²SCAN", "program": "our DFT code", "energy_above_hull_meV_per_atom": 0, "magnetic_order_without_4f_moments": "antiferromagnetic"}, "notes_on_the_results": {"notes": ["The conductivity isn't settled, since at 600 K the calculated widths of its phonons are on average 9.1% of their frequencies, and we trust this perturbation theory only up to 8%. The fitted force constants give no imaginary phonon.", "The solution itself came to 1.17 W/(m K), as a mean over directions. That and the figures below may be far off, and count as no values. In our tests, crystals that were too anharmonic mostly came out at 0.4 to 0.9 times their measured conductivities, but CuI at 4 times. The force constants were fitted to the forces in 70 randomly displaced supercells, with Born charges found by perturbation theory in our DFT code with PBEsol+U, on the crystal as relaxed in that, with a U of 3.5 eV on Ru.", "By direction, the solution came to 1.18 W/(m K) along a, 1.11 along b and 1.23 along c.", "The forces are those of the antiferromagnetic state that was calculated, at 0 K. Its spins then have less symmetry than the crystal, so the fit averages the force constants over their domains, and misses the harmonic forces by 0.6%. Heat that the spins carry is left out, and so is their scattering of phonons. That scattering would lower the lattice's part, above all where the spins are disordered. In our test at 300 K, MnF₂, MnO and MnTe, and NiO and Fe₂O₃ with a U, came out at 0.7 to 1.4 times their measured conductivities, but Cr₂O₃ at 3.4 times.", "The heat capacity is 2.53 MJ/(m³ K). In displacements as large as classical thermal motion's, the cubic forces are 22% of the harmonic ones. The strongest bonds set that figure, which says little of a loosely held atom. Over all the modes, most of which carry little heat, the phonons' widths are on average 9.1% of their frequencies. Four-phonon collisions make 28% of the scattering of those that carry the heat.", "Half of the heat is carried by phonons below 99 cm⁻¹, and nine tenths below 353, in a spectrum that reaches 750 and whose widest gap runs from 411 to 503. Half is carried by free paths of over 1.0 nm, in modes that hold 6.3% of the heat capacity. Half is carried by phonons that are faster than 2.1 km/s, and half by those that live longer than 0.60 ps. These medians follow whichever modes still carry the heat, so more scattering can raise them.", "By frequency, in steps of 100 cm⁻¹ from zero, the shares of the heat are 50, 30, 5, 9, 0 and 4%, with 1% above 600. By branch, counted from the lowest at each wavevector, the first 6 carry 12, 18, 14, 2, 2 and 2%, and the other 24 together 50%.", "These are the 8 modes with the largest shares of the heat on this mesh of 810 wavevectors, each with its number of equivalent wavevectors, its frequency, speed and lifetime, and their joint share: branch 3 at q = (0, 0, 1/9), ×2, 41 cm⁻¹, 5.2 km/s, 5.2 ps, 2.7%; branch 3 at q = (1/5, 0, 0), ×2, 47 cm⁻¹, 5.6 km/s, 4.3 ps, 2.6%; branch 3 at q = (1/5, 0, −1/9), ×2, 39 cm⁻¹, 5.3 km/s, 4.8 ps, 2.4%; branch 2 at q = (0, 0, 1/9), ×2, 25 cm⁻¹, 3.4 km/s, 9.7 ps, 2.1%; branch 3 at q = (0, 1/9, 0), ×2, 35 cm⁻¹, 5.5 km/s, 3.9 ps, 1.9%; branch 2 at q = (0, 1/9, 1/9), ×4, 29 cm⁻¹, 3.4 km/s, 4.1 ps, 1.5%; branch 2 at q = (1/5, 0, −1/9), ×2, 23 cm⁻¹, 3.5 km/s, 6.8 ps, 1.5%; branch 2 at q = (1/5, 1/9, 0), ×4, 33 cm⁻¹, 3.7 km/s, 2.5 ps, 1.1%. The modes nearest Γ also stand for the longer waves that the mesh misses, so their shares, and those of the lowest frequencies, depend on the mesh. The four-phonon rates are sampled at random, so the lifetime and share of a mode that is scattered mostly that way can be far off.", "It would be 26% higher without four-phonon scattering, the same with one isotope of each element, and 1% lower by relaxation times, which treat every collision as resisting the flow. Tunnelling between modes gives 43% of it, or 0.50 W/(m K), which is left out of the shares of the heat above. Our own correction for the longest sound waves, which phono3py's mesh samples poorly, gives 5% of the conductivity. In grains of 100 nm, whose walls scatter every phonon, it is 1.14 W/(m K), or 97% as much. That includes 0.50 W/(m K) of tunnelling, which was calculated again with the walls' scattering added to the modes' widths. Of the heat in those grains, tunnelling aside, half is carried below 112 cm⁻¹ and nine tenths below 357, and the lowest three branches carry 41%. With tunnelling, the conductivity within such a grain is 1.14 W/(m K) along a, 1.09 along b and 1.19 along c. Tunnelling isn't calculated again for the mean values without four-phonon scattering and with one isotope of each element, but is held at 0.50 W/(m K).", "By the fitted force constants, the lowest optical mode at Γ is 51 cm⁻¹, with 100% of its kinetic energy on O (90% on O2 and 10% on O1); and the lowest mode of the waves that double the cell, at the zone-boundary point q = (1, 0, 0), is 45 cm⁻¹, moving the atoms mostly along b, with 63% of its kinetic energy on Ba and 37% on O (36% on O2). A mode can be low because its atoms are heavy, so these shares needn't show which atom is held most loosely.", "At 600 K its phonons are strongly damped. Heat then also shifts their frequencies, which is left out, and can change the value by a third or more. The 4f levels of Pr, which scatter phonons and hold heat in a real crystal, are left out.", "A separate calculation of its harmonic spectrum, by frozen waves, found no imaginary mode at its own wavevectors.", "The remaining notes are on the crystal's structure and ground state.", "Without a U, the gap in r²SCAN of a compound with moments on an open d shell can be several times too narrow.", "The ground state leaves out spin–orbit coupling, which is strong on Ru, and can change or remove the moments, and with them the order and any gap."]}, "run_times": {"this_property": ["Drawing of randomly displaced supercells: 2 s on 4 vCPUs (AMD EPYC).", "Our DFT code, r²SCAN single point, 74 runs (spin-polarised): from 15 s (80 atoms, 4 k-points) to 1.8 min (100 atoms, 12 k-points) on 16 vCPUs (AMD EPYC), summing to 45 min.", "Our DFT code, PBEsol+U single point (20 atoms, 36 k-points, spin-polarised): 26 s on 4 vCPUs (AMD EPYC).", "Our DFT code, PBEsol+U single point (20 atoms, 120 k-points, spin-polarised): 22 s on 16 vCPUs (AMD EPYC).", "Our DFT code, PBEsol+U relaxation (20 atoms, 36 k-points, spin-polarised, 7 steps): 48 s on 16 vCPUs (AMD EPYC).", "Our DFT code, PBEsol+U single point with band energies, 2 runs (20 atoms, 120 k-points, spin-polarised): 24 s (bands at 45 k-points) and 32 s (bands at 131 k-points) on 16 vCPUs (AMD EPYC).", "Our DFT code, PBEsol+U DFPT permittivity and Born charges with their ground state (20 atoms, 72 k-points, 480-point k-mesh for the field's response in a reduced basis, spin-polarised): 6.8 min on 32 vCPUs (Intel Xeon).", "phono3py and FourPhonon, phonon Boltzmann transport with three-phonon scattering and randomly sampled four-phonon processes, after a fit of force constants to given forces (10 atoms, 810 three-phonon q-points): 4.0 min on 16 vCPUs (AMD EPYC).", "Together these used 17 vCPU-hours."]}}